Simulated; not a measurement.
{"formula": "BaAuIn2Ga", "space_group": "I4mm", "property": "optical response and colour of a metal", "method": {"name": "r²SCAN", "program": "dft", "known_error": "In our tests on 21 metals, its reflectance near 633 nm missed the measured one by 4 percentage points in the median, but by 19 to 28 in copper, TiN and AuAl₂, and in an earlier test by 38 in VN."}, "notes": ["The spectrum is that of independent particles, without local fields or spin–orbit coupling. The free electrons' damping isn't calculated, but taken as 0.1 eV. The transitions between bands are smeared by 0.1 eV, and their lifetimes, which would smooth peaks and dips, are left out.", "A reflectance is a flat surface's at normal incidence, and the colour is that of its mirror reflection in daylight. They and ε are means over polarisations. The film is free-standing and has that mean ε, and the sunlight is AM1.5G. The sphere is far smaller than the wavelength, and a value for a range is a mean over photon energy.", "r²SCAN puts the filled d bands of Au too high, so any transitions from them begin too low, in a true metal by some tenths of an eV.", "The lowest plasmon is taken as the first energy at which ε₁ rises through zero with an ε₂ under 2, or under 5 if that zero is sharp. The strongest peak of energy loss can lie far higher. Over 8 eV ε₁ often grazes zero, so the plasmon can be many eV wide, and another zero could have counted. Its energy hasn't been tested against measurement."], "structure": {"cell": {"a": 4.685, "c": 11.765}, "sites": [["Ba", "2a", 0, 0, 0], ["Au", "2a", 0, 0, 0.3856], ["In", "4b", 0, 0.5, 0.2485], ["Ga", "2a", 0, 0, 0.605]], "relaxed_in": "r²SCAN", "starting_structure": "a guess, made by putting other elements into another crystal's structure, and relaxing or resizing it with learned potentials"}, "values": {"unscreened_plasma_energy_of_free_electrons_eV": 5.3, "least_unscreened_plasma_energy_over_polarisations_eV": 4.87, "polarisation_of_plasmon_and_onset": "across c", "lowest_plasmon_eV": 11.07, "interband_onset_eV": null, "reflectance_percent": {"450 nm": 56, "550 nm": 57, "633 nm": 61, "650 nm": 61}, "permittivity_at_633_nm": {"ε1": -6.4, "ε2": 19}, "interband_ε2": {"0.5 eV": 19, "0.75 eV": 19, "1 eV": 21, "1.25 eV": 23, "1.5 eV": 27, "2 eV": 18, "3 eV": 12, "5 eV": 5.2}, "plasmonic_quality_−ε1/ε2_at_633_nm": 0.33, "colour_CIELAB": {"L*": 80, "a*": 3, "b*": 2, "C*": 3}, "sunlight_absorbed_by_an_opaque_piece_percent": 39, "daylight_through_a_10_nm_film_percent": 26, "width_of_hyperbolic_range_eV": 0.0, "absorption_of_a_small_sphere_in_water_um2_per_um3": {"400 to 700 nm": 16, "700 to 1350 nm": 5.8}, "mean_interband_ε2_from_800_to_2500_nm": 21}, "ground_state": {"method": "r²SCAN", "program": "dft", "energy_above_hull_meV_per_atom": 0, "magnetic_order": "none"}, "notes_on_the_results": {"notes": ["The free electrons' plasma energy is 5.30 eV (5.5 across c and 4.9 along c). The plasmon is given for light polarised across c, where the crystal conducts best. That polarisation's ε₁ first rises through zero at 1.04 eV, but with an ε₂ of 20 that is too damped to count as a plasmon. The lowest zero that is sharp, or has little loss, is the plasmon at 11.07 eV.", "Up to 8 eV, the mean ε₂ of the transitions between bands has a local peak of 30 at 1.6 eV. For light polarised across c, the ε₂ of the transitions between bands is already over 1 at 0.3 eV, the lowest energy that is looked at, so no onset is given. A clear window, in which it stays under 1 just above the plasmon, is looked for only where the plasmon lies under 5 eV.", "At 633 nm, by axis, ε is −11 + 20i across c and 3.5 + 18i along c. Depending on the polarisation, it reflects 66% across c and 49% along c, a contrast of 18 points by the unrounded values.", "The absorption of a small sphere of it in water has no strong, clear peak between 0.5 and 5 eV, but rises to 106 μm² per μm³ by 5 eV. The sphere's plasmon needs ε₁ near −3.5 and a small ε₂.", "From 1.61 eV to 2.57 eV, ε₁ is negative for one polarisation and positive for another, and that is the widest of several such stretches. But to count as hyperbolic it has to be larger in size than ε₂ in both, and no such range is 0.05 eV wide. Within that stretch it comes nearest at 1.84 eV, where ε is −14 + 25i across c and 4.4 + 16i along c."]}, "run_times": {"this_property": ["r²SCAN single point with independent-particle optics (5 atoms, 512 k-points, 42 empty bands, k·p interpolation between the k-points): 14 min on 4 vCPUs (AMD EPYC)."]}}